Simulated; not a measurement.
{"formula": "MoSeS", "space_group": "P6_3mc", "property": "point defect", "of": {"defect": "S vacancy"}, "method": {"name": "HSE06 supercell at one k-point, with the atoms held where r²SCAN+rVV10 left them after a search in PBEsol, and corrected for its size", "program": "VASP 6.6.1, with our DFT code for the band gap and the permittivities, and pydefect 0.10.1 for the correction", "known_error": "Seven anion vacancies' levels were 0.5 eV from measured ones on average."}, "notes": ["Charges from +2 to −2 were calculated, in a supercell of 54 atoms whose images lie 9.7 Å apart. There, at one mean-value k-point, away from Γ, VASP relaxed nine defect structures with PBEsol, and then, with r²SCAN+rVV10, the best at each charge that the defect held. A relaxation stops, often at its first step in the second functional, once it is predicted to gain under 4 meV more in the first or 8 meV in the second, and that gain is counted. One that runs out of steps may have up to 50 meV left. The size correction (after Kumagai and Oba) uses a static permittivity of 6.4 to 15.8 by axis."], "caution": "The crystal's structure or ground state is in some doubt; see the notes after the results.", "values": {"host_band_gap_eV": 1.36, "stable_charges": [0, -1], "transition_levels": [{"charges": "0/-1", "above_valence_band_eV": 0.96, "below_conduction_band_eV": 0.4}]}, "structure": {"cell": {"a": 3.238, "c": 12.733}, "sites": [["Mo", "2b", "1/3", "2/3", 0], ["Se", "2b", "1/3", "2/3", 0.367], ["S", "2b", "1/3", "2/3", 0.6195]], "relaxed_in": "r²SCAN+rVV10", "starting_structure": "a calculated one from the Open Quantum Materials Database"}, "ground_state": {"method": "r²SCAN+rVV10", "program": "our DFT code", "energy_above_hull_meV_per_atom": 6, "magnetic_order": "none"}, "notes_on_the_results": {"notes": ["VASP then ran HSE06 on three of the defect's structures and on the perfect cell, with the atoms held. Those are the states that were stable in r²SCAN or might become so, and the hybrid hasn't tested any other charge. The valence-band top is the perfect cell's highest level, moved by r²SCAN's step from its k-point to the true top, and the gap of 1.4 eV is HSE06's by our DFT code.", "As the Fermi level rises through the gap, the defect's charge goes from 0 to −1. (0/−1) lies 0.96 eV above the valence-band top and 0.40 eV below the conduction-band bottom. No positive state was found to be stable in the gap.", "Counting from the valence-band top, the study from r²SCAN+rVV10's energies, in the same gap, has (0/−1) at 1.00 eV.", "At a charge of 0, its 3 nearest Mo (at first 2.41 Å away) move by under 0.05 Å on average. At a charge of −1, with one unpaired electron and 86% of the atoms' spin on three Mo, its 3 nearest Mo (at first 2.41 Å away) move by under 0.05 Å on average.", "The remaining notes are on the crystal's structure and ground state.", "At its size, the gap in r²SCAN+rVV10 is typically 20 to 40% too narrow, by our tests, and can be under half the real one."]}, "run_times": {"this_property": ["Our DFT code, r²SCAN single point, 2 runs (6 atoms): 5 s (98 k-points) and 7 s (432 k-points) on 4 vCPUs (AMD EPYC).", "Our DFT code, r²SCAN single point with band energies, 4 runs (6 atoms): from 6 s (243 k-points, bands at 4 k-points) to 13 s (300 k-points, bands at 124 k-points) on 4 vCPUs (AMD EPYC), summing to 35 s.", "Our DFT code, HSE06 single point with band energies (6 atoms, 243 k-points, bands at 1 k-point): 30 s on 16 vCPUs (AMD EPYC).", "Our DFT code, HSE06 single point (6 atoms, 243 k-points): 23 s on 16 vCPUs (AMD EPYC).", "Our DFT code, r²SCAN DFPT Γ-point phonons, permittivity and Born charges with their ground state (6 atoms, 243 k-points, further k-points of its own for the field's response): 23 s on 16 vCPUs (AMD EPYC).", "pydefect, finite-size charge corrections, 11 runs: 2 to 3 s each on 4 vCPUs, summing to 23 s.", "Its runs, timed or not, include those on the perfect crystal, and the semilocal search for the defect's structures."]}}